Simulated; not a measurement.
{"formula": "Li6Ho(BO3)3", "space_group": "P2_1/c", "property": "relaxed structure and formation energy", "method": {"name": "r²SCAN", "program": "our DFT code", "known_error": "On compounds of trivalent lanthanides with 4f in the core in our tests, it missed measured volumes by 1.5% and five formation enthalpies by 0.1 eV per atom on average. Its competing phases and elements may have used any of our builds. Put on one zero, their energies agreed within 0.13 meV per atom in nine of ten, but about one magnetic run in fifty ended in another state."}, "notes": ["The hull is built from a list of measured and predicted phases of these elements, in the same method. Most of those were relaxed by a learned potential and then loosely by DFT, which in a few left the potential's cell as it was.", "A label such as Li1 counts that element's sites, in the structure's order.", "Our list of phases has no other structure of this formula, so none was compared.", "Ho is calculated as trivalent, with its 4f electrons held in the core, so their moment and levels are left out. Its PAW file is pslibrary's, regenerated with an added f projector that was set by agreement with VASP.", "Holding 4f in the core leaves false steps in formation energy from one lanthanide to the next. In our tests against measurement, and relative to La₂O₃, the sesquioxides in plain r²SCAN are bound too weakly by 0.4 eV for each Pr, 0.25 for Nd and 0.1 for Sm, and too strongly by up to 0.1 for Tb to Er and 0.2 for Tm. Gd's and Lu's, with 4f in the valence, are 0.15 and 0.2 too weak on that scale. The steps are smaller in alloys. The energy above the hull mostly cancels these steps. A frozen 4f shell overstates the lanthanides' contraction. In our r²SCAN tests against measured cells, insulators' volumes were typically 2% too large with Pr or Nd and 1 to 2% too small with Dy to Tm, against 0.5% too large with Y, La or Lu.", "The gap in r²SCAN is usually too narrow, but the 4f levels that are left out, above all Pr's and Tb's, can really lie inside a wide gap, and make the real one narrower still."], "structure": {"cell": {"a": 7.144, "b": 16.285, "c": 6.611, "beta": 105.28}, "sites": [["Li", "4e", 0.0459, 0.03, 0.1705], ["Li", "4e", 0.0609, 0.7049, 0.0457], ["Li", "4e", 0.1936, 0.5347, 0.0557], ["Li", "4e", 0.2154, 0.2058, 0.8657], ["Li", "4e", 0.3643, 0.0531, 0.9166], ["Li", "4e", 0.4291, 0.0037, 0.3236], ["Ho", "4e", 0.4194, 0.6903, 0.8475], ["B", "4e", 0.0599, 0.6155, 0.6892], ["B", "4e", 0.2147, 0.1213, 0.5001], ["B", "4e", 0.4145, 0.6354, 0.3381], ["O", "4e", 0.0363, 0.0884, 0.4141], ["O", "4e", 0.0782, 0.6987, 0.7292], ["O", "4e", 0.1076, 0.0788, 0.9241], ["O", "4e", 0.2237, 0.5685, 0.7711], ["O", "4e", 0.2409, 0.2032, 0.5581], ["O", "4e", 0.3526, 0.6854, 0.1648], ["O", "4e", 0.3818, 0.0744, 0.5401], ["O", "4e", 0.4104, 0.5525, 0.3238], ["O", "4e", 0.491, 0.674, 0.5289]], "relaxed_in": "r²SCAN", "before_relaxation": {"source": "a measured one from the Crystallography Open Database", "space_group": "P2_1/c", "cell": {"a": 7.17, "b": 16.46, "c": 6.64, "beta": 105}, "sites": [["Li", "4e", 0.037, 0.034, 0.164], ["Li", "4e", 0.096, 0.705, 0.034], ["Li", "4e", 0.194, 0.532, 0.051], ["Li", "4e", 0.214, 0.209, 0.862], ["Li", "4e", 0.362, 0.054, 0.888], ["Li", "4e", 0.425, 0.003, 0.319], ["Ho", "4e", 0.4174, 0.6887, 0.8518], ["B", "4e", 0.061, 0.617, 0.702], ["B", "4e", 0.214, 0.122, 0.487], ["B", "4e", 0.412, 0.636, 0.342], ["O", "4e", 0.035, 0.089, 0.42], ["O", "4e", 0.077, 0.699, 0.713], ["O", "4e", 0.103, 0.078, 0.921], ["O", "4e", 0.222, 0.568, 0.768], ["O", "4e", 0.235, 0.202, 0.56], ["O", "4e", 0.353, 0.684, 0.168], ["O", "4e", 0.376, 0.074, 0.544], ["O", "4e", 0.411, 0.554, 0.321], ["O", "4e", 0.486, 0.671, 0.531]]}}, "values": {"formation_energy_eV_per_atom": -2.68, "energy_above_hull_meV_per_atom": 2, "band_gap_eV": 5.42, "gap_is_direct": true, "least_direct_gap_eV": 5.42, "density_g_per_cm3": 3.43, "volume_Å3_per_atom": 9.76, "magnetic_order_without_4f_moments": "none", "dimensions_of_bonding": 3, "is_polar": false, "nearest_neighbours_Å": {"B–O": 1.35, "Li–O": 1.84, "Ho–O": 2.27}, "neighbours": {"Li1": "4 O at 1.89 to 2.09 Å [LiO₄, with angles of 70 to 125°]", "Li2 and Li4": "5 O at 1.93 to 2.28 Å [distorted LiO₅ trigonal bipyramid]", "Li3": "5 O at 1.92 to 2.37 Å [1 more O at 2.72 Å]", "Li5": "5 O (4 at 1.88 to 2.21 and 1 at 2.55 Å) [distorted LiO₅ square pyramid]", "Li6": "4 O at 1.84 to 1.93 Å [LiO₄, with angles of 94 to 138°]", "Ho": "8 O at 2.27 to 2.50 Å", "B1, B2 and B3": "3 O at 1.35 to 1.39 Å", "O1": "1 B at 1.36 Å and 4 Li (3 at 1.89 to 2.06 and 1 at 2.37 Å)", "O2, O4 and O5": "1 B at 1.38 to 1.39 Å, 3 Li at 1.84 to 2.13 Å and 1 Ho at 2.35 to 2.40 Å", "O3 and O8": "1 B at 1.35 to 1.37 Å and 4 Li at 1.87 to 2.28 Å", "O6": "1 B at 1.38 Å, 1 Li at 2.05 Å and 2 Ho at 2.27 and 2.34 Å", "O7": "1 B at 1.38 Å, 4 Li (2 at 1.90 to 1.93, 1 at 2.25 and 1 at 2.55 Å) and 1 Ho at 2.36 Å", "O9": "1 B at 1.39 Å, 2 Li at 2.09 and 2.21 Å and 2 Ho at 2.31 and 2.50 Å"}, "shortest_distances_of_other_pairs_Å": {"Li–Li": 2.29, "Li–B": 2.35, "Ho–B": 2.78, "Li–Ho": 3.16, "Ho–Ho": 3.84}, "lowest_mixture_of_other_formulas": [{"formula": "Li3BO3", "space_group": "P2_1/c", "share_of_atoms": 0.737, "formation_energy_eV_per_atom": -2.42, "structure_is_from": "the Materials Project"}, {"formula": "HoBO3", "space_group": "Cmcm", "share_of_atoms": 0.263, "formation_energy_eV_per_atom": -3.413, "structure_is_from": "the Materials Project"}], "energy_above_that_mixture_meV_per_atom": 2}, "measured": ["Measured at an unlisted temperature: a = 7.170 Å, b = 16.460 Å, c = 6.640 Å and β = 105.00° (Zhurnal Neorganicheskoi Khimii 22, 3239, 1977; COD 1510917). The relaxed volume is 2.0% smaller. In the measured cell, the relaxed fractional coordinates put every atom within 0.29 Å of its measured place.", "Measured: volume 9.96 Å³/atom (diffraction)."], "notes_on_the_results": {"notes": ["DFT reaches this structure both by itself and after a learned potential has taken the relaxation's first steps. No distortion of lower symmetry was looked for, except any that an order of spins or orbitals brings, so the crystal may be unstable against one.", "Through its 4 to 5 O, each Li shares edges with 2 to 5 Li, 0 to 2 Ho and 0 to 1 B, and corners with 3 to 7 Li (Li–O–Li 87 to 172°), 1 to 2 Ho and 2 to 4 B. Through its 8 O, Ho shares edges with 6 Li, 2 Ho and 3 B, and corners with 7 Li and 2 B. Through its 3 O, B1 shares edges with 2 Li and 1 Ho, and corners with 6 Li. Through its 3 O, B2 shares edges with 2 Li and 1 Ho, and corners with 7 Li. Through its 3 O, B3 shares edges with 1 Li and 1 Ho, and corners with 5 Li and 2 Ho.", "The formation energy is relative to bcc Li, hcp Ho (taken without spin, though weak 5d moments would lower that metal by about 20 meV per atom in r²SCAN with 4f frozen), α-rhombohedral B and O₂ molecules.", "The relaxed crystal is itself among the listed phases, one from the Materials Project, and the Materials Project or the COD lists a sample in its space group.", "No moments survive from a start with parallel spins.", "The band gap is direct, at Γ."]}, "run_times": {"relaxation_and_ground_state": ["The learned potential PET-OMat, first guess at the structure, which DFT may not use (76 atoms): 14 s on 4 vCPUs (AMD EPYC).", "Our DFT code, r²SCAN single point, 3 runs (76 atoms): from 21 s (16 k-points, spin-polarised) to 26 s (60 k-points) on 16 vCPUs (AMD EPYC), summing to 73 s.", "Our DFT code, r²SCAN relaxation, 2 runs (76 atoms, 6 steps): 16 s (8 k-points) and 26 s (16 k-points) on 16 vCPUs (AMD EPYC).", "Our DFT code, r²SCAN single point with band energies, 2 runs (76 atoms, 16 k-points): 16 s (bands at 5 k-points) and 37 s (bands at 48 k-points) on 16 vCPUs (AMD EPYC).", "Together these used 46 vCPU-minutes."]}}